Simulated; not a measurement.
{"formula": "NaH2PO4", "space_group": "P2_1/c", "property": "band gap under pressure", "method": {"name": "r²SCAN, from cells of slightly less and more volume with the shape and atoms relaxed, at 0 K", "program": "dft", "known_error": "In our tests of r²SCAN on nine mostly stiff crystals without moments, the gap's dE/d ln V was on average 1.0 eV from the measured one and its dE/dP 7 meV per GPa, though a soft crystal's error per GPa can be many times that."}, "notes": ["The remaining notes are on the crystal's structure and ground state.", "The gap in r²SCAN is typically 20 to 30% too narrow, by our tests."], "caution": "The crystal's structure or ground state is in some doubt; see the notes after the results.", "values": {"gap_slope_with_pressure_meV_per_GPa": 108, "gap_slope_with_log_volume_eV": -3.58, "least_direct_gap_slope_with_log_volume_eV": -4.05, "hydrostatic_bulk_modulus_GPa": 33.2}, "structure": {"cell": {"a": 6.811, "b": 13.407, "c": 7.286, "beta": 92.84}, "sites": [["Na", "4e", 0.1408, 0.0983, 0.5029], ["Na", "4e", 0.3534, 0.6023, 0.2659], ["H", "4e", 0.0025, 0.5316, 0.3435], ["H", "4e", 0.0525, 0.7264, 0.6504], ["H", "4e", 0.4478, 0.2335, 0.5227], ["H", "4e", 0.4864, 0.5939, 0.6172], ["P", "4e", 0.1759, 0.1298, 0.9859], ["P", "4e", 0.329, 0.6314, 0.8557], ["O", "4e", 0.0741, 0.0971, 0.1651], ["O", "4e", 0.0792, 0.2313, 0.9224], ["O", "4e", 0.1478, 0.0515, 0.8373], ["O", "4e", 0.1987, 0.5723, 0.9754], ["O", "4e", 0.2488, 0.725, 0.7653], ["O", "4e", 0.3906, 0.1542, 0.0325], ["O", "4e", 0.406, 0.5568, 0.7057], ["O", "4e", 0.4776, 0.1596, 0.5213]], "relaxed_in": "r²SCAN", "starting_structure": "a measured one from the Crystallography Open Database"}, "ground_state": {"method": "r²SCAN", "program": "dft", "energy_above_hull_meV_per_atom": 0, "band_gap_eV": 6.1, "magnetic_order": "none"}, "notes_on_the_results": {"notes": ["With 2% less and more volume (steps of 0.02 in ln V), and the shape and atoms relaxed, the pressure changes by +0.71 and −0.62 GPa, which is a bulk modulus of 33.2 GPa. Each 1% of volume changes a by 0.19%, b by 0.14% and c by 0.68%, and the angles too.", "The r²SCAN gap changes by +73 meV when squeezed and by −70 meV when stretched, so dE/d ln V is −3.58 eV and dE/dP is 107.7 meV per GPa.", "The least direct gap changes by +83 meV when squeezed and by −79 meV when stretched, so its dE/d ln V is −4.05 eV and its dE/dP is 121.9 meV per GPa.", "The remaining notes are on the crystal's structure and ground state.", "Learned potentials relaxed some other structures of this formula and put them higher, and DFT didn't calculate them, so one may still be lower."]}, "run_times": {"this_property": ["r²SCAN relaxation in a fixed cell, 9 runs (64 atoms, 60 k-points): from 33 s (4 steps) to 1.7 min (8 steps) on 16 vCPUs, summing to 9.7 min.", "r²SCAN single point with band energies, 3 runs (64 atoms, bands at 40 k-points): from 15 s to 57 s (both of those: 16 k-points) on 16 vCPUs, summing to 87 s.", "Together these used 3.0 vCPU-hours."]}}